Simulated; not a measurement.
{"formula": "In3GaO6", "space_group": "Ia-3", "property": "point defect", "of": {"defect": "Cl on O's site"}, "method": {"name": "HSE06 supercell at one k-point, with the atoms held where r²SCAN left them after a search in PBEsol, and corrected for its size", "program": "VASP 6.6.1, with our DFT code for the band gap and the permittivities, and pydefect 0.10.1 for the correction", "known_error": "Twenty donors' levels were 0.13 eV from measured ones on average, but the eight deeper than 0.1 eV were 0.3 off and the worst 1.2."}, "notes": ["Charges from +1 to −1 were calculated, in a supercell of 80 atoms whose images lie 9.9 Å apart. There, at one mean-value k-point, away from Γ, VASP relaxed eight defect structures with PBEsol, and then, with r²SCAN, the best at each charge that the defect held. A relaxation stops, often at its first step in the second functional, once it is predicted to gain under 4 meV more in the first or 8 meV in the second, and that gain is counted. One that runs out of steps may have up to 50 meV left. The size correction (after Kumagai and Oba) uses a static permittivity of 11.2.", "A DX centre isn't ruled out, since the search has missed that deep state of charge −1 in other such donors. Only the nearest neighbours are listed, so longer bonds may be left out.", "The remaining notes are on the crystal's structure and ground state.", "The gap of an oxide of Zn, Cd, In or tetravalent Sn in r²SCAN is often half the real one."], "caution": "Some of these results are doubtful; see the notes after them.", "values": {"host_band_gap_eV": 2.75, "stable_charges": [1, 0], "further_charges_may_be_stable": true, "transition_levels": [{"charges": "+1/0", "above_valence_band_eV": 2.72, "below_conduction_band_eV": 0.02, "kind": "shallow donor"}]}, "structure": {"cell": {"a": 9.935}, "sites": [["In", "24d", 0.2864, 0, 0.25], ["Ga", "8a", 0, 0, 0], ["O", "48e", 0.0868, 0.1331, 0.6291]], "relaxed_in": "r²SCAN", "starting_structure": "an ordered model of a disordered alloy, made by putting other elements into a structure from the Materials Project or the Crystallography Open Database and relaxing it with the learned potential PET-OMat"}, "ground_state": {"method": "r²SCAN", "program": "our DFT code", "energy_above_hull_meV_per_atom": 39, "magnetic_order": "none"}, "notes_on_the_results": {"notes": ["VASP then ran HSE06 on two of the defect's structures and on the perfect cell, with the atoms held. Those are the states that were stable in r²SCAN or might become so, and the hybrid hasn't tested any other charge. The valence-band top is the perfect cell's highest level, moved by r²SCAN's step from its k-point to the true top, and the gap of 2.7 eV is HSE06's by our DFT code.", "As the Fermi level rises through the gap, the defect's charge goes from +1 to 0. (+1/0) is shallow: no deeper state of its electron was found, and a hydrogen-like model with a calculated band mass of 0.22 free-electron masses binds it by roughly 0.023 eV. No negative state was found to be stable in the gap.", "Counting from the valence-band top, the study from r²SCAN's energies, in the same gap, has (+1/0) shallow, about 0.023 eV from the conduction-band bottom by a hydrogen-like model.", "At a charge of +1, it has 1 Ga at 2.36 Å, 3 In at 2.38 to 2.54 Å and 3 O at 2.69 to 2.87 Å, where O had 1 Ga at 2.03 Å, 3 In at 2.13 to 2.22 Å and 2 O at 2.68 Å, and lies 0.3 Å off the site.", "In HSE06 some of the charge is in a band at a charge of 0, so that state is left out.", "These further numbers aren't settled. A state at a charge of 0 isn't counted, since some of the charge is in a band. If it is counted, then by HSE06's own states, at +1 and 0, (+1/0) lies 0.68 eV inside the conduction band. The energy of so spread an electron depends on the cell. At its one k-point, the perfect crystal's lowest empty level lies 0.96 eV above the conduction-band bottom, and the electron gains up to 0.13 eV by exchange with itself.", "A shallow level's depth isn't the hybrid's own, since the model takes its mass and permittivity from the study in r²SCAN. HSE06 often makes so wide a gap too narrow, by a few tenths of an eV or, in the widest, by over 2 eV, so levels may lie further from one edge or both than is given, and one just inside the true gap may be missed.", "The remaining notes are on the crystal's structure and ground state.", "Another structure of this formula, one from Alexandria in space group R-3, lies 19 meV per atom below the crystal."]}, "run_times": {"this_property": ["Our DFT code, r²SCAN single point (40 atoms, 3×3×3 k-mesh): 15 s on 4 vCPUs (Intel Xeon Platinum 8259CL).", "Our DFT code, HSE06 single point with band energies (40 atoms, 3×3×3 k-mesh, bands at 2 k-points): 2.5 min on 16 vCPUs (AMD EPYC).", "Our DFT code, r²SCAN single point with band energies (40 atoms, 32 k-points, bands at 4 k-points): 28 s on 4 vCPUs (AMD EPYC).", "Our DFT code, r²SCAN DFPT Γ-point phonons, permittivity and Born charges with their ground state (40 atoms, 32 k-points, 32-point k-mesh for the density and further k-points of its own for the field's response): 2.5 min on 16 vCPUs (AMD EPYC).", "pydefect, finite-size charge corrections, 8 runs: 2 to 3 s each on 4 vCPUs (AMD EPYC), summing to 17 s.", "Its runs, timed or not, include those on the perfect crystal, and the semilocal search for the defect's structures."]}}